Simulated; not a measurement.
{"formula": "NaSn2(PO4)3", "space_group": "R-3c", "property": "band gap", "method": {"name": "HSE06, without phonons or spin–orbit coupling, but for the values that name the coupling", "program": "dft", "known_error": "In our tests on crystals other than halides to which it gave 4 to 6 eV, HSE06 missed 14 measured band gaps by 0.4 eV on average, nearly always too narrow, and 28 edges of absorption by as much, either way."}, "notes": ["The change that spin–orbit coupling makes to the gap is from HSE06 made self-consistent with it."], "structure": {"cell": {"a": 8.673, "c": 22.231}, "sites": [["Na", "6b", 0, 0, 0], ["Sn", "12c", 0, 0, 0.1452], ["P", "18e", 0.2926, 0, 0.25], ["O", "36f", 0.0182, 0.2053, 0.1929], ["O", "36f", 0.0222, 0.1887, 0.9146]], "relaxed_in": "r²SCAN", "starting_structure": "a calculated one from the Materials Project"}, "values": {"band_gap_eV": 5.36, "gap_type": "direct", "valence_top_at": "Γ", "conduction_bottom_at": "Γ", "least_direct_gap_eV": 5.36, "band_gap_with_spin_orbit_eV": 5.37, "least_direct_gap_with_spin_orbit_eV": 5.37}, "ground_state": {"method": "r²SCAN", "program": "dft", "energy_above_hull_meV_per_atom": 0, "band_gap_eV": 4.18, "band_gap_with_spin_orbit_eV": 4.18, "magnetic_order": "none"}, "run_times": {"this_property": ["HSE06 single point with band energies (36 atoms, 16 k-points, bands at 2 k-points): 31 s on 16 vCPUs (AMD EPYC).", "HSE06 single point (36 atoms, 2×2×2 k-mesh): 12 s on 16 vCPUs (AMD EPYC).", "HSE06+SOC single point (36 atoms, 2×2×2 k-mesh): 89 s on 16 vCPUs (AMD EPYC).", "Together these used 35 vCPU-minutes."]}}